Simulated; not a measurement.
{"formula": "RbLiNp2Se4", "space_group": "Cmcm", "property": "Mössbauer parameters", "of": {"nucleus": "237Np"}, "method": {"name": "r²SCAN+rVV10", "program": "dft", "known_error": "In our tests its isomer shifts missed 6 measured ones by 6 mm/s on average, of a range of 92."}, "notes": ["The parameters are for atoms at rest. They are calculated with harder PAW data than usual. Velocities are for the γ ray of 59.54 keV. The coupling is eQVzz, for the ground level's tabulated quadrupole moment Q of +3886 mb (Stone, IAEA, INDC(NDS)-0833, 2021).", "The isomer shift is against NpAl₂, from the density at the nucleus by a straight line that is fitted to the measured shifts of 6 sites. So few sites, of which only one is in a metal, make the known error itself unsure. The one of Np(VI) was missed by 16 mm/s when it was left out of the fit. We haven't compared this nucleus's calculated couplings with measured ones.", "Spin–orbit coupling is left out, which can move the gradients at and beside Np. In our tests it moved some heavy elements' by next to nothing, and Bi's in Bi₂Se₃ by over half.", "The gradients are those of the magnetic state, whose order, uneven filling of the orbitals or slight distortion can give a site a gradient or an asymmetry that the structure's symmetry forbids.", "The remaining notes are on the crystal's structure and ground state.", "A partly filled 5f shell has several states in r²SCAN, and a calculation can end in one that is up to 0.1 eV per atom above the lowest, with another gap and another ranking of the magnetic orders.", "The ground state's moments on neptunium are the spins alone, without the orbital moments that spin–orbit coupling brings. The real moments on neptunium, and their order, may be quite different, or they may vanish.", "r²SCAN puts the filled 5f levels of neptunium too high and the empty ones too low, so the real gap may be much wider than r²SCAN's.", "With spin–orbit coupling a gap in r²SCAN+rVV10 is usually too narrow, so it needn't be nearer the real one than the gap without.", "r²SCAN+rVV10 can choose the wrong magnetic order, or give one to a crystal that really has none."], "values": {"sites": {"Np": {"isomer_shift_mm_per_s": 24, "quadrupole_coupling_mm_per_s": null}}}, "structure": {"cell": {"a": 4.284, "b": 14.325, "c": 14.781}, "sites": [["Rb", "4c", 0, 0.1079, 0.25], ["Li", "4c", 0, 0.8338, 0.25], ["Np", "8f", 0, 0.3668, 0.0602], ["Se", "4a", 0, 0, 0], ["Se", "4c", 0, 0.4247, 0.25], ["Se", "8f", 0, 0.263, 0.6099]], "relaxed_in": "r²SCAN+rVV10", "starting_structure": "a calculated one from the Alexandria database"}, "ground_state": {"method": "r²SCAN+rVV10", "program": "dft", "energy_above_hull_meV_per_atom": 0, "magnetic_order": "antiferromagnetic"}, "notes_on_the_results": {"notes": ["At Np the calculation gives a quadrupole coupling eQVzz of +12.63 mm/s, from Vzz = +6.45 at 74° to its shortest bond (to Se) and η = 0.31, with Vzz in 10²¹ V/m².", "No quadrupole coupling is given as a value, since the f shell may be partly filled, and this calculation can't be relied on for which of its orbitals are filled.", "No hyperfine field is given, since at Np it usually comes mostly from the 5f electrons' orbital moment, which needs spin–orbit coupling."]}, "run_times": {"this_property": ["r²SCAN+rVV10 single point with electric field gradients (16 atoms, 96 k-points, spin-polarised, 800 eV cutoff): 3.7 min on 16 vCPUs (AMD EPYC)."]}}